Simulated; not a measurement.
{"formula": "Fe2CoPt9", "space_group": "P4/mmm", "property": "Bader charges", "method": {"name": "r²SCAN, with Bader's analysis of the density", "program": "our DFT code", "known_error": "In our tests on over 100 crystals, our DFT code's and VASP's mean charges of an element differed by 0.01 e in the median, and by about 0.3 e at most, in perchlorates, where our DFT code's match a calculation with all the electrons."}, "notes": ["Sites are numbered by element in the order of the structure's list, and are given only where an element's atoms differ by 0.05 e or more.", "A Bader charge is not an oxidation state: in a salt it's usually smaller, and in an alloy it also counts how the atoms share the space.", "Our own script averages the atoms' charges, and gives any maximum of the density on a bond between two like atoms of a non-metal or metalloid to those atoms.", "Electrons between the atoms, as in an electride, count as an atom's unless the density has a maximum there.", "The values leave out spin–orbit coupling.", "The remaining notes are on the crystal's structure and ground state.", "r²SCAN can give a metal moments that are too large, or that the real one lacks, and can choose the wrong order."], "caution": "The crystal's structure or ground state is in some doubt; see the notes after the results.", "values": {"mean_charges_e": {"Fe": 1.05, "Co": 0.78, "Pt": -0.32}, "charges_of_unlike_sites_e": {"Pt1": -0.29, "Pt2": -0.34, "Pt3": -0.34, "Pt4": -0.31}, "mean_basin_volumes_Å3": {"Fe": 9.4, "Co": 9.8, "Pt": 16.3}}, "structure": {"cell": {"a": 3.874, "c": 11.661}, "sites": [["Fe", "2g", 0, 0, 0.3305], ["Co", "1a", 0, 0, 0], ["Pt", "1c", 0.5, 0.5, 0], ["Pt", "2e", 0, 0.5, 0.5], ["Pt", "2h", 0.5, 0.5, 0.3337], ["Pt", "4i", 0, 0.5, 0.1668]], "relaxed_in": "r²SCAN", "starting_structure": "a calculated one from the Alexandria database"}, "ground_state": {"method": "r²SCAN", "program": "our DFT code", "energy_above_hull_meV_per_atom": 0, "magnetic_order": "antiferromagnetic"}, "notes_on_the_results": {"notes": ["The remaining notes are on the crystal's structure and ground state.", "In its magnetic order, a distortion strains the crystal by up to 0.4% and shifts atoms by up to 0.01 Å, which is averaged out in the structure that is given."]}, "run_times": {"this_property": ["Our DFT code, r²SCAN single point with Bader charges (24 atoms, 300 k-points, spin-polarised): 1.8 min on 16 vCPUs (Intel Xeon)."]}}